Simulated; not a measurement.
{"formula": "TiCuGa2", "space_group": "P4/mmm", "property": "orbital make-up of the electronic states", "method": {"name": "r²SCAN, with Löwdin's projections of the states", "program": "our DFT code", "known_error": "In our tests on 61 crystals, our DFT code and VASP agreed within 0.05 eV on a centre and 1 point on a share nine times in ten, but another choice of orbitals often changes a share by 10 to 60% of itself, and typically moves a centre by 0.1 eV, or by 0.3 for an early metal's d and 0.7 for a metal's p."}, "notes": ["Our DFT code projects the states on free atoms' orbitals, made orthogonal by Löwdin's method, and our own script averages over energy, so counts and shares are approximate.", "A shell's centre is the mean energy of the middle 80% of its filled states, over all its element's atoms, and its marks are the means around their 10% and 90% points. Its count includes its share of the bonds, so a formally empty shell has one too.", "Energies are from the Fermi level, and states are counted down to −12 eV, or −17 for Ti 3d, Ga 4s and Ga 4p. A shell may have gaps between its marks, so its centre is a mean and needn't be a level. Weight in a distant band can pull a mark far out, and the centre too.", "Densities of states are of both spins, and are converged to about 5%, except beside narrow peaks and in dips. Those at the Fermi level are averaged over about 0.1 eV, so beside a steep edge they take in its tail.", "The rest of the states lies in shells that aren't named, such as most elements' outer s, or in no orbital, as between the atoms. Most metals' empty p shells aren't projected on, so their neighbours' counts and shares take in part of that weight."], "structure": {"cell": {"a": 3.898, "c": 3.752}, "sites": [["Ti", "1a", 0, 0, 0], ["Cu", "1c", 0.5, 0.5, 0], ["Ga", "2e", 0, 0.5, 0.5]], "relaxed_in": "r²SCAN", "starting_structure": "a calculated one from the Open Quantum Materials Database"}, "values": {"filled_shells": {"Ti 3d": {"electrons_per_atom": 3.1, "centre_eV": -1.75, "lower_mark_eV": -5.2, "upper_mark_eV": -0.3}, "Cu 3d": {"electrons_per_atom": 9.7, "centre_eV": -3.25, "lower_mark_eV": -4.1, "upper_mark_eV": -2.0}, "Ga 4s": {"electrons_per_atom": 1.1, "centre_eV": -6.87, "lower_mark_eV": -10.0, "upper_mark_eV": -2.3}, "Ga 4p": {"electrons_per_atom": 2.4, "centre_eV": -3.72, "lower_mark_eV": -8.2, "upper_mark_eV": -0.9}}, "states_at_the_fermi_level_per_eV_per_atom": 0.38, "mean_states_per_eV_per_atom_in_ranges_from_the_fermi_level": {"−1.5 to 0 eV": 0.58, "−0.3 to 0 eV": 0.39, "0 to 0.3 eV": 0.37, "0 to 1.5 eV": 0.38}, "shares_at_the_fermi_level_percent": {"Ti 3d": 67, "Ga 4p": 18, "Cu 3d": 8, "Ga 4s": 1, "the rest": 6}, "states_at_the_fermi_level_per_eV_per_atom_of_its_element": {"Ti 3d": 1.02, "Cu 3d": 0.12, "Ga 4s": 0.011, "Ga 4p": 0.14}}, "ground_state": {"method": "r²SCAN", "program": "our DFT code", "energy_above_hull_meV_per_atom": 0, "magnetic_order": "none"}, "notes_on_the_results": {"notes": ["Within 1.5 eV of the Fermi level the density of states, per eV and atom and averaged over about 0.1 eV, is highest (0.93) at the upper end of that range. Within 1.5 eV of the Fermi level it is lowest (0.24) at +0.90 eV."]}, "run_times": {"this_property": ["Our DFT code, r²SCAN single point with density of states (4 atoms, 810 k-points, 5,202-point k-mesh for the density of states): 23 s on 4 vCPUs (AMD EPYC)."]}}